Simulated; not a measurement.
{"formula": "TbPO4", "space_group": "I4_1/amd", "property": "the electronic and static permittivities, Born charges and optical vibrations at Γ", "method": {"name": "the dielectric response, starting from the crystal as relaxed in r²SCANh", "program": "our DFT code", "run_in": "r²SCANh", "as_run": ["Our DFT code calculated the response to a field and the vibrations at Γ by perturbation theory in r²SCANh, for the relaxed crystal."], "by_quantity": ["birefringence: r²SCANh, of the electrons alone, at long wavelengths; in size", "refractive index: r²SCANh, of the electrons alone, at long wavelengths"], "in_general": "Perturbation theory gives the electronic permittivity and, except in most magnets, the Born charges. Where it can't take the ground state's functional, another stands in. Harmonic vibrations give the ions' part. Against measurements, r²SCAN's electronic permittivity was typically 5% off (HSE06's 2%), at worst 31% high or 66% low, and the top frequency 3%. Across 120 crystals, r²SCAN's static permittivity was typically 4% off below 20, and 21% above. Our DFT code gives the electrons' response and force constants. A repeat uses VASP. Our own scripts take slopes where runs give only forces or Berry phases, impose symmetry and sum rules, find the modes, and apply Gonze and Lee's formulas.", "caveats": ["Our PAW files hold the 4f electrons of Tb in the core, as those of a trivalent ion, so its 4f moments and levels are left out unless a method treats that shell by name."]}, "notes": ["Our DFT code calculated the response to a field and the vibrations at Γ by perturbation theory in r²SCANh, for the relaxed crystal."], "values": {"electronic_permittivity": 3.05, "static_permittivity": 8.2, "refractive_index": 1.745, "birefringence": 0.096, "lowest_optical_vibration_at_Γ_in_cm⁻¹": 117, "highest_vibration_at_Γ_without_the_longitudinal_shift_in_cm⁻¹": 1073, "highest_vibration_at_Γ_with_the_longitudinal_shift_in_cm⁻¹": 1201}, "structure": {"origin_choice": 2, "cell": {"a": 6.912, "c": 6.033}, "sites": [["Tb", "4a", 0, 0.75, 0.125], ["P", "4b", 0, 0.25, 0.375], ["O", "16h", 0, 0.0759, 0.2166]], "relaxed_in": "r²SCANh", "starting_structure": "a measured one from the Crystallography Open Database"}, "notes_on_the_results": {"notes": ["Electronic permittivity ε∞, with the ions held: 2.93 in the plane of a and b and 3.27 along c, with a mean of 3.05. Well below the gap and above the vibrations, the mean gives a refractive index of 1.745, and the birefringence is 0.096, with the higher index for a field along c.", "Born charges in e, as means over directions: Tb +3.94, P +3.75 (principal values +3.41, +3.41 and +4.42), O −1.92 (principal values −2.91, −1.81 and −1.05).", "Static permittivity, with the ions free and the cell held: 7.89 in the plane of a and b and 8.86 along c, with a mean of 8.21. Of the 5.17 that the ions add to the mean, 2.48 comes from the vibration at 201 cm⁻¹ (kinetic energy 49% O, 35% Tb and 16% P), 1.49 from that at 275 cm⁻¹ (54% O, 36% Tb and 10% P) and 0.50 from that at 1004 cm⁻¹ (59% O and 41% P). The polar vibrations' mean frequency, weighted by what each adds and taken over inverse squares, is 248 cm⁻¹.", "Optical vibrations at Γ, without the longitudinal shift, run from 117 to 1073 cm⁻¹, and number 33. The lowest one's kinetic energy is 100% O, and the highest one's 55% O and 45% P. With the field that a long polar wave brings, the highest frequency in any direction is 1201 cm⁻¹."]}, "run_times": {"this_calculation": ["Our DFT code, r²SCANh DFPT Γ-point phonons with their ground state (12 atoms, 4×4×4 k-mesh): 9.0 min on 16 vCPUs (AMD EPYC).", "Our DFT code, r²SCANh single point (12 atoms, 3×3×3 k-mesh): 16 s on 16 vCPUs (AMD EPYC).", "Our DFT code, r²SCANh DFPT permittivity and Born charges with their ground state (12 atoms, 3×3×3 k-mesh): 81 s on 16 vCPUs (AMD EPYC).", "Together these used 2.8 vCPU-hours."]}}